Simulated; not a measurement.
{"formula": "Tl2SmP2S7", "space_group": "C2/c", "property": "refractive index and optical absorption", "method": {"name": "r²SCAN+rVV10 by independent particles, moved to HSE06's gap, without excitons, local fields, phonons or spin–orbit coupling", "program": "our DFT code", "known_error": "We have no test with 4f electrons held in the core, and in our tests on 54 other crystals with direct gaps over 1.2 eV, it missed the refractive index measured below the gap by 3% on average."}, "notes": ["Local fields, which are strong in a molecule or a molecular ion, would lower the index most along its bonds, and can halve the birefringence. If p, d or f levels of Tl form a band edge, spin–orbit coupling mixes them, which can brighten a weak or forbidden transition, though not one that parity forbids. The 4f electrons of Sm are held in the core, so every transition from or to them is missing, and the real crystal can absorb light below these onsets.", "The onsets share the error of HSE06's gap. In our tests on six semiconductors with 4f electrons in the core, HSE06's gap was narrower than the measured one, mostly an edge of absorption, by 0.35 eV on average and by up to 0.6.", "Coordinates of k are in the reciprocal axes of the conventional cell.", "The remaining notes are on the crystal's structure and ground state.", "Sm is calculated as trivalent, with its 4f electrons held in the core, so their moment and levels are left out. Its PAW file is pslibrary's, regenerated with an added f projector that was set by agreement with VASP.", "Sm's empty 4f level may really lie below the conduction band, and narrow the gap.", "The gap in r²SCAN+rVV10 is usually too narrow, unless a real 4f level lies inside it.", "The ground state's values with spin–orbit coupling are our DFT code's without it, plus the changes that VASP finds in r²SCAN, since our DFT code can't add it with our PAW files that hold 4f electrons in the core."], "caution": "The crystal's structure or ground state is in some doubt; see the notes after the results.", "structure": {"cell": {"a": 22.759, "b": 6.687, "c": 18.501, "beta": 122}, "sites": [["Tl", "8f", 0.0105, 0.0292, 0.38], ["Tl", "8f", 0.1828, 0.499, 0.5256], ["Sm", "8f", 0.154, 0.4581, 0.735], ["P", "8f", 0.0487, 0.4741, 0.8126], ["P", "8f", 0.1655, -0.0023, 0.6349], ["S", "8f", 0.0171, 0.477, 0.895], ["S", "8f", 0.1005, 0.2238, 0.8158], ["S", "8f", 0.1017, 0.281, 0.3131], ["S", "8f", 0.099, 0.2326, 0.5806], ["S", "8f", 0.1056, 0.2527, 0.1009], ["S", "8f", 0.2207, 0.0501, 0.7644], ["S", "8f", 0.2323, 0.0151, 0.0937]], "relaxed_in": "r²SCAN+rVV10", "starting_structure": "a calculated one from the Materials Project"}, "values": {"refractive_index_at_long_wavelengths": 2.42, "electronic_permittivity": 5.85, "refractive_index_at_589_nm": 2.54, "refractive_index_at_589_nm_by_polarisation": {"at 52° from c": 2.46, "along b": 2.57, "at 20° from a": 2.6}, "birefringence_at_long_wavelengths": 0.121, "birefringence_at_589_nm": 0.137, "abbe_number": 15, "onset_of_direct_absorption_at_1_per_μm_eV": 3.54, "onset_above_band_gap_eV": 0.45, "onset_of_direct_absorption_at_10_per_μm_eV": 3.94, "direct_absorption_at_589_nm_per_μm": 0, "efficiency_of_an_ideal_solar_cell_0.5_μm_thick_by_direct_absorption_percent": 1.5}, "ground_state": {"method": "r²SCAN+rVV10", "program": "our DFT code", "energy_above_hull_meV_per_atom": 0, "magnetic_order_without_4f_moments": "none"}, "notes_on_the_results": {"notes": ["Every transition is moved up by 0.65 eV, which makes the least direct gap 3.11 eV, as in HSE06. That is also its band gap, to within 0.02 eV.", "The transition across r²SCAN+rVV10's least direct gap, at a point near k = (0.42, 0, 0.2), is weak: its Kane energy 2|p|²/m is 0.05 eV, as a mean over polarisations. The first transition at that point whose mean Kane energy is 1 eV or more lies 0.87 eV higher.", "Direct absorption that is under 1 per μm, but can still matter in a thick piece, begins at the least direct gap of 3.11 eV.", "The polarisations' onsets lie close together: their spread, from where one reaches 1 per μm to where all do, is 0.08 eV.", "Up to 10 eV, the mean ε₂, smoothed by 0.1 eV, has a peak of 11 at 6.0 eV.", "Sunlight (AM1.5G) offers 1.4 mA/cm² above the band gap of 3.09 eV, of which a film 500 nm thick on a mirror, with no reflection at its front, absorbs 0.6. With only the radiative loss of a perfect absorber with that gap, a film's efficiency would be 1.5%.", "The remaining notes are on the crystal's structure and ground state.", "Learned potentials relaxed some other structures of this formula and put them higher, and DFT didn't calculate them, so one may still be lower."]}, "run_times": {"this_property": ["Our DFT code, HSE06 single point with band energies (48 atoms, 5 k-points, bands at 8 k-points): 11 min on 32 vCPUs (AMD EPYC).", "Our DFT code, r²SCAN+rVV10 single point with independent-particle optics (48 atoms, 24 k-points, 12-point k-mesh for the optics, 414 bands, k·p interpolation between the k-points): 1.8 min on 16 vCPUs (AMD EPYC).", "Our DFT code, r²SCAN+rVV10 single point with independent-particle optics (48 atoms, 24 k-points, 1 k-point for the optics, 102 empty bands): 78 s on 16 vCPUs (AMD EPYC).", "Together these used 6.7 vCPU-hours."]}}